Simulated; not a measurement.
{"formula": "Mo4Cr", "space_group": "I4/m", "property": "relaxed structure and formation energy", "method": {"name": "r²SCAN", "program": "dft", "known_error": "On magnetic metals in our tests, it missed measured formation enthalpies by 0.08 eV per atom and volumes by 2% on average. Its competing phases and elements may have used any of our builds. Put on one zero, their energies agreed within 0.13 meV per atom in nine of ten, but about one magnetic run in fifty ended in another state."}, "notes": ["A learned potential took the relaxation's first steps, and DFT finished it. No distortion of lower symmetry was looked for, except any that an order of spins or orbitals brings, so the crystal may be unstable against one.", "The hull is built from a list of measured and predicted phases of these elements, in the same method. Most of those were relaxed by a learned potential and then loosely by DFT, which in a few left the potential's cell as it was.", "In our tests the cohesive energies of 22 transition metals missed by 0.4 eV per atom on average, and a compound carries its elements' errors in proportion.", "The states at the Fermi level are averaged over about 0.1 eV.", "The formation energy is relative to bcc Mo and antiferromagnetic bcc Cr.", "Our list of phases has no other structure of this formula, so none was compared.", "r²SCAN puts the magnetic metals Cr, Fe and Co too low in energy beside many of their compounds, so one that has been made can seem unstable, most of all where that element is among its competing phases. In our tests, the formation energies of CoSb, Co₂P, Zr₂Co, HfCo₂, FeGe, FeSi and Cr₃Si lay about 0.1 to 0.2 eV per atom above measured ones, but those of Pt's alloys with Cr or Fe (CrPt₃, FePt, FePt₃ and Fe₃Pt) lay about as far below.", "r²SCAN can give a metal moments that are too large, or that the real one lacks, and can choose the wrong order."], "structure": {"cell": {"a": 6.946, "c": 3.112}, "sites": [["Mo", "8h", 0.2009, 0.3984, 0], ["Cr", "2a", 0, 0, 0]], "relaxed_in": "r²SCAN", "before_relaxation": {"source": "a calculated one from the Alexandria database", "space_group": "I4/m", "cell": {"a": 6.955, "c": 3.119}, "sites": [["Mo", "8h", 0.204, 0.4003, 0], ["Cr", "2a", 0, 0, 0]]}}, "values": {"formation_energy_eV_per_atom": 0.097, "energy_above_hull_meV_per_atom": 97, "cohesive_energy_eV_per_atom": 5.1, "band_gap_eV": 0.0, "states_at_fermi_level_per_eV_per_atom": 0.4, "unenhanced_sommerfeld_coefficient_mJ_per_K2_per_mol_of_atoms": 0.94, "density_g_per_cm3": 9.64, "volume_Å3_per_atom": 15.01, "magnetic_order": "antiferromagnetic", "kind_of_order_is_decided_in_this_method": true, "net_moment_μB_per_formula_unit": 0.0, "dimensions_of_bonding": 3, "is_polar": false, "nearest_neighbours_Å": {"Mo–Mo": 2.67, "Mo–Cr": 2.69}, "neighbours": {"Mo": "11 Mo (6 at 2.67 to 2.70 and 5 at 3.10 to 3.13 Å) and 3 Cr (2 at 2.69 and 1 at 3.10 Å)", "Cr": "12 Mo (8 at 2.69 and 4 at 3.10 Å) and 2 Cr at 3.11 Å"}, "lowest_mixture_of_other_formulas": [{"formula": "Mo", "share_of_atoms": 0.8}, {"formula": "Cr", "share_of_atoms": 0.2}], "energy_above_that_mixture_meV_per_atom": 97}, "run_times": {"relaxation_and_ground_state": ["The learned potential PET-OMat, first guess at the structure, which DFT may not use (5 atoms): 9 s on 4 vCPUs (AMD EPYC).", "r²SCAN single point, 11 runs: from 4 s (5 atoms, 768 k-points, light settings) to 2.0 min (20 atoms, 192 k-points, spin-polarised, light settings) on 4 vCPUs, summing to 5.8 min.", "r²SCAN single point (20 atoms, 192 k-points, spin-polarised, light settings): 4 s on one H100 GPU.", "r²SCAN relaxation, 5 runs: from 9 s (5 atoms, 648 k-points, 6 steps) to 48 s (10 atoms, 550 k-points, spin-polarised, 5 steps) on 4 vCPUs, summing to 1.9 min.", "r²SCAN relaxation (5 atoms, 1,296 k-points, 6 steps): 10 s on 16 vCPUs (AMD EPYC).", "r²SCAN single point (5 atoms, 648 k-points, spin-polarised, light settings): 12 s on 4 vCPUs (AMD EPYC).", "r²SCAN single point, 4 runs (10 atoms, spin-polarised): from 9 s to 35 s (both of those: 324 k-points, light settings) on 16 vCPUs (AMD EPYC), summing to 67 s.", "r²SCAN relaxation, 4 runs (spin-polarised): from 14 s (10 atoms, 550 k-points, 4 steps) to 18 s (5 atoms, 648 k-points, 8 steps) on 16 vCPUs (AMD EPYC), summing to 63 s.", "r²SCAN single point with band energies (10 atoms, 550 k-points, bands at 215 k-points, spin-polarised): 86 s on 4 vCPUs (Intel Xeon Platinum 8488C).", "Together these used 75 vCPU-minutes and 4 s of an H100."]}}